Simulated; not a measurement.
{"film": "amorphous Ga–Zn oxide (Ga:Zn = 1:2)", "defect": "one added H", "method": "Plane-wave PAW DFT in VASP 6.6.1, with the potentials In_d, Ga_d_GW, Zn, O and H, at 450 eV, in a periodic amorphous cell of about 72 metal atoms, made self-consistent at the one k-point (¼, ¼, ¼). Each run begins with a rough one in PBEsol, which in a charged cell gives a BRMIX warning, as it starts from neutral atoms. Every run is a single point at a structure that r²SCAN relaxed in our DFT code, in a cell that a learned potential had quenched. A defect's structure is a minimum from a search about one site. It needn't be the lowest there, nor its charge the stable one. The cell has one defect for about 100 O, and a uniform background cancels any charge. Its O are matched to the perfect film's by the least movement, which also names any vacant site, and a distance from the defect is from the nearest of that site and its H. r²SCAN and LAK are meta-GGAs, and HSE06 is a screened hybrid. A quadrupole coupling, as NMR sees it, is C_Q = eQV_zz/h, where V_zz is the largest principal value in size of the electric field gradient at the nucleus, with the atoms at rest and no spin. η is that tensor's asymmetry, from 0 to 1, and near 1 the sign of C_Q means little. Q is 2.85783 for ²H, −25.58 for ¹⁷O, 772 for ¹¹⁵In, 107 for ⁷¹Ga and 122 for ⁶⁷Zn, in mb (Pyykkö, Mol. Phys. 116, 1328, 2018), the last good to 8%. The cores are frozen, so their polarisation is left out. The atoms described are any H, any hydroxyl's O, the nearest metal to any H on metal and, where electrons are trapped, the nearby metal or pair of metals whose spheres gain most s electrons in r²SCAN. Beside an H, those must also match the metals that hold the electrons in our DFT code. If that leaves no O or no metal, the most changed one is added, which is that within 4 Å whose 1s level the defect moves most, up or down. In, Ga and Zn count as bonded to O within 2.65, 2.35 and 2.5 Å, and to H within 2.45, 2.2 and 2.25, and H to O within 1.3.", "film's_making": "The film is modelled by 7 cubic, periodic and stoichiometric cells of 156 atoms, with no surface and no hydrogen of their own. A learned potential cooled each from a melt, at 30 K/ps from 1,900 to 700 K, at no pressure. Most compositions were cooled more slowly, but those like this one then tend to crystallise. 1 more of this film's cells was dropped for beginning to crystallise. r²SCAN relaxed the cells to zero pressure, though a cube keeps a shear stress of about 1 GPa, and aged them: it put a vacancy (neutral, and +2) or a proton at each O, or a hydride beside each metal atom, relaxed, undid that and relaxed again, and kept any form that was over 0.04 eV lower with no O–O or metal–metal bond. A wider search can still find lower ones. A sputtered or ALD film isn't made so, and its structure may differ.", "known_errors": "Against PySCF's r²SCAN with all electrons in 11 small molecules, the gradients at In, Ga and Zn were on average 10 to 12% too small with the usual potentials, and 2 to 4% with semicore ones, which free the next s and p shells. With either they were about 4% too small at O, and 3% too large at H. In four cells of amorphous InGaZnO₄, semicore potentials raised In's by 10%, Ga's by 9% and Zn's by 4%. No value here is corrected for that. In five defects' cells with the usual potentials, a cutoff of 600 eV or four k-points moved an element's in r²SCAN by under 1% on average. No larger cell was tried, and no second code has repeated a film.", "lab_check": "Against seven measured couplings of Zn, Ga and O in crystalline oxides and hydroxides, r²SCAN's median miss was 20%, which misses our bar of 15%, LAK's 20% and HSE06's 18%. r²SCAN's were 20 to 26% too small at three Ga, 43% at the one Zn, and up to 17% too large at three O. With semicore potentials, which we tried afterwards, its median miss was 18%. We found none at In or H, or in a film.", "series": "Quadrupole couplings: added H atoms in amorphous Ga–Zn oxide (Ga:Zn = 1:2)", "cell": {"name": "cell 2, site 108", "atoms_with_no_defect": "Ga24 Zn48 O84", "side_Å": 12.45, "film's_density_g/cm³": 5.14}, "charge": "−1", "hydrogen_is": "H on metal", "atoms_within_4_Å_of_the_defect_or_described_below,_by_their_numbers_in_this_cell,_xyz_in_Å": "H 156: 0.00 0.00 0.00; Zn 59: 0.99 -1.13 0.54; Zn 25: -1.32 0.00 0.96; O 94: 0.86 0.13 -2.25; Zn 44: 0.92 1.89 -1.49; Zn 60: -0.94 -0.49 -2.58; O 124: -0.90 0.33 2.75; O 120: -0.68 2.74 -0.74; O 117: -2.93 0.37 0.12; O 81: 2.50 -1.52 -0.60; O 84: 0.37 -3.04 0.25; O 122: -1.87 -1.87 -1.60; O 136: 1.18 2.44 1.57; O 146: 1.40 -1.65 2.33; Zn 33: 0.78 1.32 3.19; Zn 68: -0.42 3.35 1.20; Ga 23: -0.95 -3.30 -1.02; O 155: 2.85 2.15 -0.79; Zn 45: -2.93 2.30 0.09; Ga 20: 2.53 -0.53 -2.74; Ga 2: 1.90 -3.20 -1.23", "about_this_form": ["This form came from a search for H on metal, which usually isn't the lowest at this charge: in r²SCAN a hydroxyl beside a metal–metal bond is often lower.", "The film doesn't go back once this defect is undone, so its changes include a lasting rearrangement."], "nuclei": [{"nucleus": "²H of atom 156", "is": "an H on metal", "neighbours_(and_how_many_O_each_metal_has)": "Zn at 1.60 Å (3 O), Zn at 1.64 Å (2 O); nearest O at 2.41 and 2.91 Å", "C_Q_MHz": {"r²SCAN": 0.057, "LAK": 0.059, "HSE06": 0.059}, "η": {"r²SCAN": 0.88, "LAK": 0.89, "HSE06": 0.87}}, {"nucleus": "¹⁷O of atom 94", "is": "the most changed O within 4 Å", "neighbours_(and_how_many_O_each_metal_has)": "Ga at 1.86 Å (4 O), Zn at 1.91 Å (4 O), Zn at 1.93 Å (4 O)", "from_the_defect_Å": 2.41, "in_the_perfect_film": "Zn at 1.93 Å (4 O), Zn at 1.97 Å (4 O), Zn at 2.03 Å (4 O), Ga at 2.15 Å (5 O)", "moved_from_there_Å": 0.95, "in_the_perfect_film_in_r²SCAN": {"C_Q_MHz": 1.48, "η": 0.6}, "C_Q_MHz": {"r²SCAN": 6.1, "LAK": 5.86, "HSE06": 6.18}, "η": {"r²SCAN": 0.34, "LAK": 0.34, "HSE06": 0.35}}, {"nucleus": "⁶⁷Zn of atom 59", "is": "the nearest metal to an H on metal", "neighbours": "O at 1.91, 1.93 and 2.03 Å; H at 1.60 Å; nearest metal Zn at 2.61 Å", "from_the_defect_Å": 1.6, "in_the_perfect_film": "O at 1.94, 1.96, 1.97 and 1.98 Å; nearest metal Zn at 2.82 Å", "moved_from_there_Å": 0.25, "in_the_perfect_film_in_r²SCAN": {"C_Q_MHz": -22.0, "η": 0.59}, "C_Q_MHz": {"r²SCAN": 25.6, "LAK": 26.1, "HSE06": 26.3}, "η": {"r²SCAN": 0.29, "LAK": 0.3, "HSE06": 0.33}}], "other_atoms_within_4_Å": {"columns": "the atom (and its neighbours), its distance from the defect in Å, C_Q in MHz in the perfect film in r²SCAN, the same here in r²SCAN, LAK and HSE06, and η here in r²SCAN", "rows": ["Zn 25 (2 O and 1 H, was 4 O) 1.64 32.3 56.7 57.6 57.8 0.34", "Zn 44 (4 O) 2.57 29.9 22.8 23.4 23.3 0.56", "Zn 60 (4 O) 2.79 20.3 28.2 28.8 28.8 0.31", "O 124 (GaZn2) 2.91 4.84 3.12 2.91 3.22 0.28", "O 120 (GaZn3) 2.92 -2.30 -2.73 -2.57 -2.86 1.00", "O 117 (Zn3, was Zn4) 2.96 2.94 4.51 4.19 4.69 0.19", "O 81 (GaZn2, was Ga2Zn2) 2.99 2.44 1.93 1.89 1.98 0.96", "O 84 (Ga3Zn, was Ga2Zn2) 3.07 -2.75 -2.16 2.03 -2.27 0.97", "O 122 (GaZn2) 3.09 4.66 4.69 4.38 4.84 0.48", "O 136 (GaZn2) 3.13 3.92 4.87 4.55 5.02 0.55", "O 146 (GaZn2) 3.18 5.04 5.23 -4.95 5.42 0.98", "Zn 33 (4 O) 3.54 -15.3 -17.6 -18.0 -18.4 0.26", "Zn 68 (4 O) 3.58 -22.1 -22.3 -22.5 -23.1 0.88", "Ga 23 (4 O) 3.58 -11.7 15.9 16.0 16.7 0.87", "O 155 (GaZn3) 3.66 -2.53 -1.88 -1.74 -2.01 0.77", "Zn 45 (5 O, was 4 O) 3.72 21.7 40.4 41.1 40.8 0.34", "Ga 20 (4 O, was 5 O) 3.77 27.8 -15.1 -15.3 -15.7 0.32", "Ga 2 (5 O, was 4 O) 3.92 26.5 22.5 22.8 23.4 0.20"]}, "run_times": ["r²SCAN ground state, with core levels and field gradients, in VASP, 2 runs (156 to 157 atoms): 449 to 499 s each on 16 vCPUs (Intel Xeon).", "LAK ground state, with core levels and field gradients, in VASP (157 atoms): 645 s on 16 vCPUs (AMD EPYC).", "HSE06 ground state, with core levels and field gradients, in VASP (157 atoms): 3,468 s on 16 vCPUs (AMD EPYC)."]}